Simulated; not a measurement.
{"series": "A free film of a compound in the phase rutile (P4₂/mnm) with (100) faces, 6 layers of cations thick, at -2% biaxial strain, bare", "what_changes": "the compound", "about": "These values are gathered from the members' own records, and the series may have further members that aren't given here. A pair of members is compared in the methods that have both. The methods disagree on it if two put it in opposite orders, each by more than any stated margin, and it's otherwise too close to tell if one is within that margin. Signs are counted likewise. A percentage is null where the mean size is within the margin. Agreement between methods doesn't show that they're right.", "quantities": [{"quantity": "the mean surface energy of its two faces, in J/m²", "methods_and_checks": ["Single points, in VASP unless another code is named, on r²SCAN+rVV10 structures that the learned potential PET-MAD searched, at 0 K with static nuclei. One-shot HSE06 is HSE06's energy and levels on r²SCAN+rVV10's orbitals, without self-consistency. r²SCAN+rVV10's bare surface energies, as means over Wulff shapes, against 17 measured on oxides, nearly all by calorimetry on powders: 28% off on average (our mark is 25%), and 7 are too large in size; the changes between them are 79% off (mark 50%), and 37 of 49 go the right way. This missed our marks. The measurements disagree too: monoclinic ZrO2 has 3.45 J/m² by its heat of solution (Radha et al., 2009), and 1.93 by that of adsorbing water (Drazin and Castro, 2015). r²SCAN+rVV10's shifts of the outer atoms, against 18 from diffraction on TiO2, Al2O3, MgO and ZnO: 64% off on average (our mark is 40%), and 12 are too large in size; 16 of 18 have the right sign. This missed our marks. A search with twice the effort, from another seed, found a lower form, by over 0.02 J/m², in 0 of 40 bare films that keep their phase. The largest gain was 0.00 J/m², or 0% of their mean surface energy. The records give the forms so found, but a film with no such start may have missed as much."], "members": [{"member": "TiO2", "r²SCAN+rVV10": 1.196, "r²SCAN": 0.951, "PBEsol": 0.847, "LDA": 1.114, "one-shot HSE06": 0.789, "HSE06": 0.799}, {"member": "SnO2", "r²SCAN+rVV10": 1.653, "r²SCAN": 1.421, "PBEsol": 1.231, "LDA": 1.51, "one-shot HSE06": 1.309, "HSE06": 1.292}], "agreement": {"margin": 0.02, "all methods": {"on_each_member's_sign": {"agree": 2, "disagree": 0}, "on_each_pair's_order": {"agree": 1, "disagree": 0}}, "r²SCAN against r²SCAN+rVV10": {"on_each_member's_sign": {"agree": 2, "disagree": 0}, "on_each_pair's_order": {"agree": 1, "disagree": 0}, "mean_difference": -0.238, "mean_absolute_difference_as_percent_of_the_mean_size": 16.7, "mean_absolute_difference_in_changes_between_members_as_percent_of_their_mean_size": 2.8}, "PBEsol against r²SCAN+rVV10": {"on_each_member's_sign": {"agree": 2, "disagree": 0}, "on_each_pair's_order": {"agree": 1, "disagree": 0}, "mean_difference": -0.385, "mean_absolute_difference_as_percent_of_the_mean_size": 27.1, "mean_absolute_difference_in_changes_between_members_as_percent_of_their_mean_size": 16.0}, "LDA against r²SCAN+rVV10": {"on_each_member's_sign": {"agree": 2, "disagree": 0}, "on_each_pair's_order": {"agree": 1, "disagree": 0}, "mean_difference": -0.112, "mean_absolute_difference_as_percent_of_the_mean_size": 7.9, "mean_absolute_difference_in_changes_between_members_as_percent_of_their_mean_size": 13.3}, "one-shot HSE06 against r²SCAN+rVV10": {"on_each_member's_sign": {"agree": 2, "disagree": 0}, "on_each_pair's_order": {"agree": 1, "disagree": 0}, "mean_difference": -0.376, "mean_absolute_difference_as_percent_of_the_mean_size": 26.4, "mean_absolute_difference_in_changes_between_members_as_percent_of_their_mean_size": 13.8}, "HSE06 against r²SCAN+rVV10": {"on_each_member's_sign": {"agree": 2, "disagree": 0}, "on_each_pair's_order": {"agree": 1, "disagree": 0}, "mean_difference": -0.379, "mean_absolute_difference_as_percent_of_the_mean_size": 26.6, "mean_absolute_difference_in_changes_between_members_as_percent_of_their_mean_size": 7.9}}}, {"quantity": "the film's energy over the compound's usual crystal, in meV per cation", "methods_and_checks": ["Single points, in VASP unless another code is named, on r²SCAN+rVV10 structures that the learned potential PET-MAD searched, at 0 K with static nuclei. One-shot HSE06 is HSE06's energy and levels on r²SCAN+rVV10's orbitals, without self-consistency. r²SCAN+rVV10's bare surface energies, as means over Wulff shapes, against 17 measured on oxides, nearly all by calorimetry on powders: 28% off on average (our mark is 25%), and 7 are too large in size; the changes between them are 79% off (mark 50%), and 37 of 49 go the right way. This missed our marks. The measurements disagree too: monoclinic ZrO2 has 3.45 J/m² by its heat of solution (Radha et al., 2009), and 1.93 by that of adsorbing water (Drazin and Castro, 2015). r²SCAN+rVV10's shifts of the outer atoms, against 18 from diffraction on TiO2, Al2O3, MgO and ZnO: 64% off on average (our mark is 40%), and 12 are too large in size; 16 of 18 have the right sign. This missed our marks. A search with twice the effort, from another seed, found a lower form, by over 0.02 J/m², in 0 of 40 bare films that keep their phase. The largest gain was 0.00 J/m², or 0% of their mean surface energy. The records give the forms so found, but a film with no such start may have missed as much."], "members": [{"member": "TiO2", "r²SCAN+rVV10": 348.4, "r²SCAN": 286.5, "PBEsol": 247.2, "LDA": 301.0, "one-shot HSE06": 235.6, "HSE06": 239.1}, {"member": "SnO2", "r²SCAN+rVV10": 528.0, "r²SCAN": 461.7, "PBEsol": 406.5, "LDA": 474.3, "one-shot HSE06": 420.1, "HSE06": 416.1}], "agreement": {"margin": 3.0, "all methods": {"on_each_member's_sign": {"agree": 2, "disagree": 0}, "on_each_pair's_order": {"agree": 1, "disagree": 0}}, "r²SCAN against r²SCAN+rVV10": {"on_each_member's_sign": {"agree": 2, "disagree": 0}, "on_each_pair's_order": {"agree": 1, "disagree": 0}, "mean_difference": -64.1, "mean_absolute_difference_as_percent_of_the_mean_size": 14.6, "mean_absolute_difference_in_changes_between_members_as_percent_of_their_mean_size": 2.4}, "PBEsol against r²SCAN+rVV10": {"on_each_member's_sign": {"agree": 2, "disagree": 0}, "on_each_pair's_order": {"agree": 1, "disagree": 0}, "mean_difference": -111.0, "mean_absolute_difference_as_percent_of_the_mean_size": 25.4, "mean_absolute_difference_in_changes_between_members_as_percent_of_their_mean_size": 11.3}, "LDA against r²SCAN+rVV10": {"on_each_member's_sign": {"agree": 2, "disagree": 0}, "on_each_pair's_order": {"agree": 1, "disagree": 0}, "mean_difference": -50.5, "mean_absolute_difference_as_percent_of_the_mean_size": 11.5, "mean_absolute_difference_in_changes_between_members_as_percent_of_their_mean_size": 3.5}, "one-shot HSE06 against r²SCAN+rVV10": {"on_each_member's_sign": {"agree": 2, "disagree": 0}, "on_each_pair's_order": {"agree": 1, "disagree": 0}, "mean_difference": -110.0, "mean_absolute_difference_as_percent_of_the_mean_size": 25.2, "mean_absolute_difference_in_changes_between_members_as_percent_of_their_mean_size": 2.7}, "HSE06 against r²SCAN+rVV10": {"on_each_member's_sign": {"agree": 2, "disagree": 0}, "on_each_pair's_order": {"agree": 1, "disagree": 0}, "mean_difference": -111.0, "mean_absolute_difference_as_percent_of_the_mean_size": 25.2, "mean_absolute_difference_in_changes_between_members_as_percent_of_their_mean_size": 1.4}}}, {"quantity": "the film's gap, in eV", "methods_and_checks": ["Single points, in VASP unless another code is named, on r²SCAN+rVV10 structures that the learned potential PET-MAD searched, at 0 K with static nuclei. One-shot HSE06 is HSE06's energy and levels on r²SCAN+rVV10's orbitals, without self-consistency. The crystals' ionisation energies in HSE06, one-shot or self-consistent, against 9 from photoemission on oxides and GaN: 7% off on average (our mark is 10%), and 3 are too large in size; the changes between them are 71% off (mark 50%), and 24 of 27 go the right way. This missed our marks. A search with twice the effort, from another seed, found a lower form, by over 0.02 J/m², in 0 of 40 bare films that keep their phase. The largest gain was 0.00 J/m², or 0% of their mean surface energy. The records give the forms so found, but a film with no such start may have missed as much. One-shot gaps are wider than self-consistent ones by 10% in TiO2, 32% in CeO2, and within 5% of them in our other compounds that had both."], "members": [{"member": "TiO2", "r²SCAN+rVV10": 2.65, "one-shot HSE06": 4.24, "HSE06": 3.84}, {"member": "SnO2", "r²SCAN+rVV10": 2.3, "one-shot HSE06": 3.31, "HSE06": 3.27}], "agreement": {"margin": 0.05, "all methods": {"on_each_member's_sign": {"agree": 2, "disagree": 0}, "on_each_pair's_order": {"agree": 1, "disagree": 0}}, "one-shot HSE06 against r²SCAN+rVV10": {"on_each_member's_sign": {"agree": 2, "disagree": 0}, "on_each_pair's_order": {"agree": 1, "disagree": 0}, "mean_difference": 1.3, "mean_absolute_difference_as_percent_of_the_mean_size": 52.5, "mean_absolute_difference_in_changes_between_members_as_percent_of_their_mean_size": 165.7}, "HSE06 against r²SCAN+rVV10": {"on_each_member's_sign": {"agree": 2, "disagree": 0}, "on_each_pair's_order": {"agree": 1, "disagree": 0}, "mean_difference": 1.08, "mean_absolute_difference_as_percent_of_the_mean_size": 43.6, "mean_absolute_difference_in_changes_between_members_as_percent_of_their_mean_size": 62.9}}}, {"quantity": "the crystal's ionisation energy through the film's faces, as their mean, in eV", "methods_and_checks": ["Single points, in VASP unless another code is named, on r²SCAN+rVV10 structures that the learned potential PET-MAD searched, at 0 K with static nuclei. One-shot HSE06 is HSE06's energy and levels on r²SCAN+rVV10's orbitals, without self-consistency. The crystals' ionisation energies in HSE06, one-shot or self-consistent, against 9 from photoemission on oxides and GaN: 7% off on average (our mark is 10%), and 3 are too large in size; the changes between them are 71% off (mark 50%), and 24 of 27 go the right way. This missed our marks. A search with twice the effort, from another seed, found a lower form, by over 0.02 J/m², in 0 of 40 bare films that keep their phase. The largest gain was 0.00 J/m², or 0% of their mean surface energy. The records give the forms so found, but a film with no such start may have missed as much. One-shot gaps are wider than self-consistent ones by 10% in TiO2, 32% in CeO2, and within 5% of them in our other compounds that had both."], "members": [{"member": "TiO2", "r²SCAN+rVV10": 7.89, "one-shot HSE06": 8.56, "HSE06": 8.66}, {"member": "SnO2", "r²SCAN+rVV10": 8.51, "one-shot HSE06": 9.38, "HSE06": 9.41}], "agreement": {"margin": 0.05, "all methods": {"on_each_member's_sign": {"agree": 2, "disagree": 0}, "on_each_pair's_order": {"agree": 1, "disagree": 0}}, "one-shot HSE06 against r²SCAN+rVV10": {"on_each_member's_sign": {"agree": 2, "disagree": 0}, "on_each_pair's_order": {"agree": 1, "disagree": 0}, "mean_difference": 0.77, "mean_absolute_difference_as_percent_of_the_mean_size": 9.4, "mean_absolute_difference_in_changes_between_members_as_percent_of_their_mean_size": 32.3}, "HSE06 against r²SCAN+rVV10": {"on_each_member's_sign": {"agree": 2, "disagree": 0}, "on_each_pair's_order": {"agree": 1, "disagree": 0}, "mean_difference": 0.835, "mean_absolute_difference_as_percent_of_the_mean_size": 10.2, "mean_absolute_difference_in_changes_between_members_as_percent_of_their_mean_size": 21.0}}}, {"quantity": "the mean surface stress, in N/m", "methods_and_checks": ["Single points, in VASP unless another code is named, on r²SCAN+rVV10 structures that the learned potential PET-MAD searched, at 0 K with static nuclei. One-shot HSE06 is HSE06's energy and levels on r²SCAN+rVV10's orbitals, without self-consistency. It hasn't been checked against measurements. A search with twice the effort, from another seed, found a lower form, by over 0.02 J/m², in 0 of 40 bare films that keep their phase. The largest gain was 0.00 J/m², or 0% of their mean surface energy. The records give the forms so found, but a film with no such start may have missed as much."], "members": [{"member": "TiO2", "r²SCAN+rVV10": 0.5}, {"member": "SnO2", "r²SCAN+rVV10": 2.64}]}]}